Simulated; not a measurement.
{"formula": "C26H32Cl2N4NiO2", "space_group": "P-1", "property": "orbital make-up of the electronic states", "method": {"name": "r²SCAN+rVV10, with Löwdin's projections of the states", "program": "our DFT code", "known_error": "In our tests on 61 crystals, our DFT code and VASP agreed within 0.05 eV on a centre and 1 point on a share nine times in ten, but another choice of orbitals often changes a share by 10 to 60% of itself, and typically moves a centre by 0.1 eV, or by 0.3 for an early metal's d and 0.7 for a metal's p."}, "notes": ["Our DFT code projects the states on free atoms' orbitals, made orthogonal by Löwdin's method, and our own script averages over energy, so counts and shares are approximate.", "A shell's centre is the mean energy of the middle 80% of its filled states, over all its element's atoms, and its marks are the means around their 10% and 90% points. Its count includes its share of the bonds, so a formally empty shell has one too.", "Energies are from the valence-band top, and states are counted down to −12 eV. A shell may have gaps between its marks, so its centre is a mean and needn't be a level. Weight in a distant band can pull a mark far out, and the centre too.", "The shares of the highest filled and the lowest empty state are means over any states that are degenerate with them. Those within 0.3 eV can differ, since a flatter band nearby can outweigh that state.", "The rest of the states lies in shells that aren't named, such as most elements' outer s, or in no orbital, as between the atoms. Most metals' empty p shells aren't projected on, so their neighbours' counts and shares take in part of that weight.", "The remaining notes are on the crystal's structure and ground state.", "Without a U, the gap in r²SCAN+rVV10 of a compound with moments on an open d shell can be several times too narrow.", "r²SCAN+rVV10 can choose the wrong magnetic order, or give one to a crystal that really has none."], "caution": "Some of these results are doubtful; see the notes after them.", "structure": {"cell": {"a": 5.504, "b": 9.194, "c": 12.331, "alpha": 104.55, "beta": 92.25, "gamma": 100.9}, "sites": [["N", "2i", 0.1247, 0.7999, 0.009], ["N", "2i", 0.1769, 0.2783, 0.3188], ["H", "2i", -0.0072, 0.2356, 0.3183], ["H", "2i", 0.0651, 0.7926, 0.085], ["H", "2i", 0.0377, 0.1036, 0.4569], ["H", "2i", 0.0601, 0.8317, 0.3408], ["H", "2i", 0.0918, 0.6105, 0.4603], ["H", "2i", 0.2049, 0.3869, 0.3099], ["H", "2i", 0.2336, 0.4073, 0.7133], ["H", "2i", 0.2461, 0.1713, 0.191], ["H", "2i", 0.3142, 0.827, 0.0187], ["H", "2i", 0.3043, 0.074, 0.6144], ["H", "2i", 0.3212, 0.3787, 0.0115], ["H", "2i", 0.332, 0.8628, 0.2719], ["H", "2i", 0.3801, 0.6627, 0.8493], ["H", "2i", 0.3536, 0.5827, 0.6176], ["H", "2i", 0.4276, 0.0682, 0.1298], ["H", "2i", 0.469, 0.6325, 0.1492], ["Ni", "1a", 0, 0, 0], ["C", "2i", 0.0385, 0.6572, 0.9273], ["C", "2i", 0.1097, 0.4556, 0.7722], ["C", "2i", 0.1286, 0.6296, 0.2282], ["C", "2i", 0.1929, 0.5985, 0.8484], ["C", "2i", 0.2016, 0.4256, 0.073], ["C", "2i", 0.2202, 0.7831, 0.3121], ["C", "2i", 0.2298, 0.1647, 0.4745], ["C", "2i", 0.2834, 0.5669, 0.1502], ["C", "2i", 0.2828, 0.6743, 0.4782], ["C", "2i", 0.3238, 0.2625, 0.4093], ["C", "2i", 0.3786, 0.1491, 0.5629], ["C", "2i", 0.3768, 0.7698, 0.411], ["C", "2i", 0.4288, 0.6587, 0.5672], ["O", "2i", 0.2935, 0.1198, 0.1158], ["Cl", "2i", 0.2661, 0.0358, 0.85]], "relaxed_in": "r²SCAN+rVV10", "starting_structure": "a measured one from the Crystallography Open Database"}, "values": {"filled_shells": {"N 2p": {"electrons_per_atom": 4.0, "centre_eV": -6.37, "lower_mark_eV": -9.3, "upper_mark_eV": -1.8}, "H 1s": {"electrons_per_atom": 0.6, "centre_eV": -6.65, "lower_mark_eV": -10.0, "upper_mark_eV": -3.6}, "Ni 3d": {"electrons_per_atom": 8.3, "centre_eV": -1.8, "lower_mark_eV": -4.5, "upper_mark_eV": -0.8}, "C 2p": {"electrons_per_atom": 2.8, "centre_eV": -5.25, "lower_mark_eV": -9.8, "upper_mark_eV": -1.5}, "O 2p": {"electrons_per_atom": 5.0, "centre_eV": -5.46, "lower_mark_eV": -8.9, "upper_mark_eV": -2.3}, "Cl 3p": {"electrons_per_atom": 5.7, "centre_eV": -2.23, "lower_mark_eV": -3.5, "upper_mark_eV": -1.4}}, "shares_within_0.3_eV_of_the_valence_band_top_percent": {"C 2p": 35, "N 2p": 25, "Ni 3d": 22, "Cl 3p": 8, "O 2p": 4, "H 1s": 1, "the rest": 5}, "shares_within_0.3_eV_of_the_conduction_band_bottom_percent": {"Ni 3d": 76, "Cl 3p": 12, "C 2p": 4, "N 2p": 2, "O 2p": 1, "H 1s": 1, "the rest": 4}, "shares_of_the_highest_filled_state_percent": {"C 2p": 37, "N 2p": 25, "Ni 3d": 20, "Cl 3p": 10, "O 2p": 3, "H 1s": 1, "the rest": 5}, "shares_of_the_lowest_empty_state_percent": {"Ni 3d": 74, "Cl 3p": 11, "C 2p": 7, "N 2p": 2, "H 1s": 1, "O 2p": 1, "the rest": 4}, "other_spins_edge_below_the_valence_band_top_eV": 0.39, "other_spins_edge_above_the_conduction_band_bottom_eV": 0.85, "top_and_bottom_have_opposite_spins": true}, "ground_state": {"method": "r²SCAN+rVV10", "program": "our DFT code", "energy_above_hull_meV_per_atom": 122, "magnetic_order": "ferromagnetic", "kind_of_order_is_decided_in_this_method": false}, "notes_on_the_results": {"notes": ["What a shell has below the lowest energy that is counted, as in the 2s bands of N, O and F, is left out, so its count can be short. That limit may run through a band here, so the marks and centres of H 1s may depend on it.", "The remaining notes are on the crystal's structure and ground state.", "Its volume ends 7% smaller than in the measured structure from which it began. The calculation leaves out thermal and zero-point expansion.", "The magnetic order is undecided, since the lowest states are too close to rank with confidence.", "The gap depends on the order: in r²SCAN+rVV10 and on the same k-points, another state, with opposed spins and no net moment, has a gap that is 0.08 eV wider."]}, "run_times": {"this_property": ["Our DFT code, r²SCAN+rVV10 single point with density of states (67 atoms, 45 k-points, 385-point k-mesh for the density of states, spin-polarised): 4.2 min on 16 vCPUs (AMD EPYC)."]}}